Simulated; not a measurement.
{"formula": "ThAg2P2", "space_group": "P-3m1", "property": "relaxed structure and formation energy", "method": {"name": "r²SCAN", "program": "our DFT code", "known_error": "On compounds other than oxides and halides in our tests, it missed measured formation enthalpies by 0.06 eV per atom and volumes by 1.6% on average. Its competing phases and elements may have used any of our builds. Put on one zero, their energies agreed within 0.13 meV per atom in nine of ten, but about one magnetic run in fifty ended in another state."}, "notes": ["A learned potential took the relaxation's first steps, and DFT finished it. No distortion of lower symmetry was looked for, except any that an order of spins or orbitals brings, so the crystal may be unstable against one.", "The values with spin–orbit coupling rest on a further run, with no atom moved. All the others leave it out. In our tests on ThN and ThTe, the coupling raised the formation energy by 0.01 eV per atom in our DFT code, but by 0.06 and 0.03 in VASP.", "The hull is built from a list of measured and predicted phases of these elements, in the same method. Most of those were relaxed by a learned potential and then loosely by DFT, which in a few left the potential's cell as it was.", "In our tests the cohesive energies of 22 transition metals missed by 0.4 eV per atom on average, and a compound carries its elements' errors in proportion.", "In our tests the cohesive energies of Th to Cm missed by up to 1 eV per atom.", "The formation energy is relative to fcc Th, fcc Ag and black P (measured enthalpies usually start from red P or else from white P, which lies higher).", "Our list of phases has no other structure of this formula, so none was compared.", "Thorium has no stable isotope, so this crystal is radioactive.", "The gap in r²SCAN is typically 20 to 30% too narrow, by our tests."], "values": {"formation_energy_eV_per_atom": -0.769, "energy_above_hull_meV_per_atom": 2, "cohesive_energy_eV_per_atom": 4.46, "band_gap_eV": 1.24, "gap_is_direct": false, "least_direct_gap_eV": 1.53, "density_g_per_cm3": 8.03, "volume_Å3_per_atom": 21.07, "magnetic_order": "none", "formation_energy_with_spin_orbit_eV_per_atom": -0.766, "band_gap_with_spin_orbit_eV": 1.2, "least_direct_gap_with_spin_orbit_eV": 1.52, "dimensions_of_bonding": 3, "is_polar": false, "nearest_neighbours_Å": {"Ag–P": 2.62, "Th–P": 2.91}, "neighbours": {"Th": "6 P at 2.91 Å and 6 Ag at 3.50 Å [ThP₆ octahedron, angles 87 to 93°]", "Ag": "4 P (3 at 2.62 and 1 at 2.68 Å), 3 Ag at 3.01 Å and 3 Th at 3.50 Å [AgP₄ tetrahedron]", "P": "4 Ag (3 at 2.62 and 1 at 2.68 Å) and 3 Th at 2.91 Å"}, "lowest_mixture_of_other_formulas": [{"formula": "Th3P4", "space_group": "I-43d", "share_of_atoms": 0.467, "formation_energy_eV_per_atom": -1.63, "structure_is_from": "the Materials Project"}, {"formula": "Ag", "share_of_atoms": 0.364}, {"formula": "Ag3P11", "space_group": "Cm", "share_of_atoms": 0.17, "formation_energy_eV_per_atom": -0.06, "structure_is_from": "the Materials Project"}], "energy_above_that_mixture_meV_per_atom": 2}, "structure": {"cell": {"a": 4.244, "c": 6.756}, "sites": [["Th", "1a", 0, 0, 0], ["Ag", "2d", "1/3", "2/3", 0.3703], ["P", "2d", "1/3", "2/3", 0.7664]], "relaxed_in": "r²SCAN", "before_relaxation": {"source": "a guess, made by putting other elements into another crystal's structure, and relaxing or resizing it with learned potentials", "space_group": "P-3m1", "cell": {"a": 4.239, "c": 6.792}, "sites": [["Th", "1a", 0, 0, 0], ["Ag", "2d", "1/3", "2/3", 0.3645], ["P", "2d", "1/3", "2/3", 0.7671]]}}, "notes_on_the_results": {"notes": ["Through its 6 P, Th shares edges with 6 Th and 6 Ag, and corners with 12 Ag. Through its 4 P, Ag shares edges with 3 Th and 3 Ag, and corners with 6 Th and 6 Ag (Ag–P–Ag 108°).", "The relaxed crystal is itself among the listed phases, one built by analogy with a form of ThCu₂P₂.", "No moments survive from a start with parallel spins.", "The band gap is indirect, from Γ to a point near k = (0.34, 0, 0.43). The least direct gap lies at L. Here k is in the reciprocal axes of the conventional cell."]}, "run_times": {"relaxation_and_ground_state": ["The learned potential PET-MAD, first guess at the structure, which DFT may not use (5 atoms): 16 s on 4 vCPUs (AMD EPYC).", "Our DFT code, r²SCAN single point, 3 runs (5 atoms): from 5 s (75 k-points) to 14 s (450 k-points) on 4 vCPUs (Intel Xeon), summing to 29 s.", "Our DFT code, r²SCAN relaxation (5 atoms, 108 k-points, 7 steps): 15 s on 4 vCPUs (Intel Xeon).", "Our DFT code, r²SCAN single point with band energies, 4 runs (5 atoms, 108 k-points): from 6 s (bands at 30 k-points) to 14 s (bands at 82 k-points) on 4 vCPUs (Intel Xeon), summing to 40 s.", "Our DFT code, r²SCAN+SOC single point with band energies (5 atoms, 75 k-points, bands at 10 k-points): 16 s on 4 vCPUs (Intel Xeon).", "Together these used 7.7 vCPU-minutes."]}}